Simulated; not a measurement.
{"formula": "GaCr4Te8", "space_group": "F-43m", "property": "magnetocrystalline anisotropy and orbital moments", "method": {"name": "r²SCAN with spin–orbit coupling, by second variation with a local stand-in for r²SCAN's exchange–correlation kernel in the spins' response", "program": "dft", "known_error": "We haven't tested its orbital moments against measurements."}, "notes": ["Orbital moments are means over a site's atoms, within atomic spheres, in second variation, and positive where parallel to the atom's spin.", "The finest k-mesh has 125 points, with 193 empty bands and a smearing of 0.1 eV.", "An element's sites are numbered as they come in the structure.", "The remaining notes are on the crystal's structure and ground state.", "r²SCAN+rVV10 can give a metal moments that are too large, or that the real one lacks, and can choose the wrong order."], "structure": {"cell": {"a": 11.22}, "sites": [["Ga", "4a", 0, 0, 0], ["Cr", "16e", 0.3817, 0.3817, 0.3817], ["Te", "16e", 0.1352, 0.1352, 0.1352], ["Te", "16e", 0.6212, 0.6212, 0.6212]], "relaxed_in": "r²SCAN+rVV10", "starting_structure": "a calculated one, made by putting other elements into a structure from the Materials Project or the Crystallography Open Database and relaxing it with the learned potential PET-OMat"}, "values": {"anisotropy_constant_MJ_per_m3": null, "spin_magnetisation_T": 0.37, "orbital_moments_μB": {"spins along a": {"Cr": 0.01, "Te1": 0.008, "Te2": 0.015}}}, "ground_state": {"method": "r²SCAN+rVV10", "program": "dft", "energy_above_hull_meV_per_atom": 8, "magnetic_order": "ferromagnetic"}, "notes_on_the_results": {"notes": ["Spin–orbit coupling is added to the collinear state by second variation. In r²SCAN the spin moments within atomic spheres are Ga 0.03, Cr 3.09, Te1 −0.12, Te2 −0.21 μB.", "The crystal and its order are cubic, so to second order in the coupling no direction is favoured. The fourth-order constant that is left isn't calculated. In a metal it is usually some hundredths of a MJ/m³, but can be much more where an atom has a large orbital moment."]}, "run_times": {"this_property": ["r²SCAN single point with force-theorem magnetic anisotropy (13 atoms, 5×5×5 k-mesh, spin-polarised): 2.8 min on 4 vCPUs (AMD EPYC)."]}}